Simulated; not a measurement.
{"formula": "SrGaH5", "space_group": "Pnma", "property": "phonon spectrum", "method": {"name": "harmonic phonons by finite displacements in r²SCAN", "program": "The DFT code for the forces and phonopy 4.13 for the interpolation, with our own scripts for the force constants and sums", "known_error": "In our tests of r²SCAN on insulators without moments, the highest optical frequency at Γ, without any longitudinal shift, was typically 1.3% from the measured one (91 crystals) and the entropy at 298 K 1.2% (62), with nine in ten within about 6 and 4%, but one soft polar mode was 30% too low."}, "notes": ["The force constants are from frozen waves at 8 distinct wavevectors, on a superlattice that is at least 9 Å across.", "The LO–TO splitting is from Born charges and ε∞ found by perturbation theory with r²SCAN.", "The optical frequencies at Γ are without the shift of the longitudinal modes.", "On a superlattice under 10 Å across the displacements may be off by 5% or more, since it has few of the long waves on which they rest.", "The sums over the modes are given whether or not the crystal survives to each temperature, and leave out anharmonicity and thermal expansion.", "An instability between the calculated wavevectors could be missed, as could a weak one to a uniform strain.", "The Debye temperature is that of a Debye spectrum with the same mean frequency, and can lie far from the usual one, which rests on the sound waves.", "The dispersion's lines are in the reciprocal axes of the conventional cell, and run from Γ up to the wave that doubles the primitive cell. A point with * is interpolated, which is least sure for the lowest branches, and can make a real mode imaginary. At ζ = 0 the longitudinal modes have their shift for that direction. On a superlattice under 10 Å across, a low mode with * can be off by half or more, as one was in our test of HfVGe.", "Wavevectors q are in the reciprocal axes of the conventional cell.", "The remaining notes are on the crystal's structure and ground state.", "The gap in r²SCAN is typically 20 to 30% too narrow, by our tests."], "structure": {"cell": {"a": 8.53, "b": 4.708, "c": 8.775}, "sites": [["Sr", "4c", 0.0065, 0.25, 0.1839], ["Ga", "4c", 0.1647, 0.25, 0.5835], ["H", "4c", 0.023, 0.25, 0.9118], ["H", "4c", 0.2159, 0.25, 0.41], ["H", "4c", 0.479, 0.25, 0.9028], ["H", "8d", 0.2253, 0.5235, 0.6691]], "relaxed_in": "r²SCAN", "starting_structure": "a calculated one from the Materials Project"}, "values": {"has_imaginary_modes": false, "highest_frequency_cm-1": 1933, "optical_frequencies_at_gamma_cm-1": [61, 67, 68, 69, 72, 82, 87, 89, 95, 96, 102, 104, 104, 113, 114, 122, 123, 133, 135, 145, 157, 203, 255, 259, 321, 426, 439, 446, 448, 448, 451, 454, 483, 514, 519, 531, 567, 643, 647, 669, 683, 699, 706, 710, 712, 715, 741, 833, 847, 853, 854, 885, 885, 886, 888, 889, 890, 899, 912, 914, 954, 954, 956, 980, 984, 1802, 1806, 1809, 1819, 1822, 1823, 1843, 1848, 1848, 1850, 1851, 1862, 1913, 1922, 1925, 1930], "highest_longitudinal_frequency_at_gamma_cm-1": 1933, "frequencies_at_zone_boundary_cm-1": {"q = (0, 0, 1/2)": [35, 35, 41, 41, 61, 61, 82, 82, 86, 86, 90, 90, 95, 95, 109, 109, 113, 113, 125, 125, 135, 135, 148, 148, 230, 230, 291, 291, 433, 433, 439, 439, 457, 457, 479, 479, 502, 502, 555, 555, 645, 645, 694, 694, 707, 707, 715, 715, 738, 738, 854, 854, 857, 857, 886, 886, 888, 888, 895, 895, 913, 913, 933, 933, 954, 954, 1007, 1007, 1806, 1806, 1806, 1806, 1842, 1842, 1845, 1845, 1850, 1850, 1862, 1862, 1922, 1922, 1927, 1927], "q = (1/2, 0, 0)": [42, 42, 45, 45, 67, 67, 69, 69, 76, 76, 91, 91, 95, 95, 109, 109, 118, 118, 126, 126, 128, 128, 149, 149, 214, 214, 303, 303, 436, 436, 448, 448, 448, 448, 466, 466, 511, 511, 614, 614, 647, 647, 676, 676, 705, 705, 716, 716, 735, 735, 841, 841, 852, 852, 882, 882, 887, 887, 901, 901, 911, 911, 954, 954, 960, 960, 984, 984, 1807, 1807, 1821, 1821, 1829, 1829, 1846, 1846, 1850, 1850, 1855, 1855, 1917, 1917, 1929, 1929], "q = (1/2, 0, 1/2)": [44, 44, 45, 45, 68, 68, 69, 69, 86, 86, 97, 97, 100, 100, 106, 106, 110, 110, 122, 122, 132, 132, 143, 143, 229, 229, 292, 292, 434, 434, 448, 448, 448, 448, 478, 478, 501, 501, 577, 577, 647, 647, 705, 705, 706, 706, 716, 716, 730, 730, 848, 848, 853, 853, 882, 882, 889, 889, 901, 901, 911, 911, 938, 938, 955, 955, 1004, 1004, 1806, 1806, 1807, 1807, 1846, 1846, 1846, 1846, 1849, 1849, 1855, 1855, 1921, 1921, 1925, 1925], "q = (0, 1/2, 1/2)": [66, 66, 69, 69, 77, 77, 88, 88, 91, 91, 95, 95, 100, 100, 112, 112, 126, 126, 135, 135, 139, 139, 150, 150, 383, 383, 387, 387, 438, 438, 438, 438, 466, 466, 467, 467, 515, 515, 531, 531, 653, 653, 663, 663, 720, 720, 731, 731, 804, 804, 823, 823, 851, 851, 851, 851, 882, 882, 904, 904, 909, 909, 910, 910, 985, 985, 990, 990, 1800, 1800, 1805, 1805, 1825, 1825, 1827, 1827, 1893, 1893, 1894, 1894, 1907, 1907, 1928, 1928], "q = (0, 1/2, 0)": [66, 66, 75, 75, 84, 84, 88, 88, 92, 92, 96, 96, 110, 110, 112, 112, 122, 122, 132, 132, 139, 139, 145, 145, 385, 385, 391, 391, 428, 428, 444, 444, 462, 462, 473, 473, 518, 518, 531, 531, 657, 657, 659, 659, 722, 722, 727, 727, 801, 801, 839, 839, 846, 846, 847, 847, 883, 883, 889, 889, 909, 909, 918, 918, 985, 985, 988, 988, 1801, 1801, 1803, 1803, 1826, 1826, 1828, 1828, 1893, 1893, 1894, 1894, 1907, 1907, 1928, 1928], "q = (1/2, 1/2, 0)": [67, 67, 67, 67, 92, 92, 92, 92, 98, 98, 98, 98, 108, 108, 108, 108, 127, 127, 127, 127, 140, 140, 140, 140, 385, 385, 385, 385, 435, 435, 435, 435, 468, 468, 468, 468, 526, 526, 526, 526, 659, 659, 659, 659, 731, 731, 731, 731, 814, 814, 814, 814, 843, 843, 843, 843, 891, 891, 891, 891, 913, 913, 913, 913, 987, 987, 987, 987, 1802, 1802, 1802, 1802, 1827, 1827, 1827, 1827, 1893, 1893, 1893, 1893, 1917, 1917, 1917, 1917], "q = (1/2, 1/2, 1/2)": [68, 68, 68, 68, 82, 82, 82, 82, 96, 96, 96, 96, 105, 105, 105, 105, 136, 136, 136, 136, 138, 138, 138, 138, 383, 383, 383, 383, 437, 437, 437, 437, 467, 467, 467, 467, 522, 522, 522, 522, 659, 659, 659, 659, 732, 732, 732, 732, 810, 810, 810, 810, 846, 846, 846, 846, 894, 894, 894, 894, 911, 911, 911, 911, 988, 988, 988, 988, 1802, 1802, 1802, 1802, 1826, 1826, 1826, 1826, 1893, 1893, 1893, 1893, 1917, 1917, 1917, 1917]}, "dispersion_cm-1": {"(ζ, 0, 0)": {"ζ = 0": [0, 0, 0, 61, 67, 68, 69, 72, 82, 87, 89, 95, 96, 102, 104, 105, 113, 114, 123, 123, 133, 135, 145, 157, 203, 255, 259, 321, 426, 439, 446, 448, 449, 451, 454, 483, 514, 519, 567, 638, 643, 647, 669, 683, 706, 710, 712, 715, 730, 741, 833, 848, 853, 854, 885, 886, 888, 889, 890, 899, 912, 914, 954, 954, 956, 963, 982, 984, 1805, 1809, 1819, 1822, 1823, 1834, 1843, 1848, 1848, 1850, 1851, 1862, 1913, 1922, 1925, 1933], "ζ = 1/4*": [22, 24, 36, 57, 58, 65, 72, 79, 80, 81, 87, 95, 97, 97, 104, 109, 112, 118, 123, 125, 131, 132, 146, 154, 206, 232, 282, 317, 429, 442, 445, 448, 450, 452, 453, 478, 510, 516, 584, 632, 645, 647, 671, 681, 705, 708, 714, 716, 731, 739, 836, 846, 853, 853, 883, 886, 886, 889, 895, 900, 912, 913, 954, 954, 957, 962, 983, 984, 1806, 1808, 1820, 1823, 1824, 1832, 1844, 1848, 1848, 1850, 1851, 1860, 1914, 1920, 1926, 1932], "ζ = 1/2": [42, 42, 45, 45, 67, 67, 69, 69, 76, 76, 91, 91, 95, 95, 109, 109, 118, 118, 126, 126, 128, 128, 149, 149, 214, 214, 303, 303, 436, 436, 448, 448, 448, 448, 466, 466, 511, 511, 614, 614, 647, 647, 676, 676, 705, 705, 716, 716, 735, 735, 841, 841, 852, 852, 882, 882, 887, 887, 901, 901, 911, 911, 954, 954, 960, 960, 984, 984, 1807, 1807, 1821, 1821, 1829, 1829, 1846, 1846, 1850, 1850, 1855, 1855, 1917, 1917, 1929, 1929]}, "(0, ζ, 0)": {"ζ = 0": [0, 0, 0, 61, 67, 68, 69, 82, 87, 89, 95, 96, 102, 104, 104, 106, 113, 114, 122, 123, 133, 135, 145, 157, 203, 255, 259, 321, 425, 439, 446, 448, 450, 451, 454, 483, 514, 519, 531, 567, 647, 669, 679, 683, 699, 706, 710, 712, 741, 833, 847, 853, 854, 862, 885, 885, 886, 888, 889, 890, 912, 914, 921, 954, 954, 956, 980, 984, 1802, 1805, 1809, 1819, 1822, 1823, 1848, 1848, 1850, 1851, 1861, 1898, 1913, 1922, 1925, 1930], "ζ = 1/4*": [36, 44, 68, 69, 70, 78, 79, 81, 89, 98, 100, 101, 105, 109, 109, 111, 120, 123, 128, 133, 136, 137, 140, 144, 294, 318, 330, 369, 428, 436, 443, 446, 455, 457, 466, 478, 517, 518, 527, 554, 649, 661, 665, 682, 709, 713, 716, 728, 764, 824, 843, 848, 849, 853, 861, 869, 884, 885, 887, 895, 909, 913, 913, 940, 968, 969, 986, 988, 1800, 1805, 1806, 1807, 1821, 1824, 1833, 1835, 1874, 1876, 1883, 1894, 1912, 1919, 1927, 1928], "ζ = 1/2": [66, 66, 75, 75, 84, 84, 88, 88, 92, 92, 96, 96, 110, 110, 112, 112, 122, 122, 132, 132, 139, 139, 145, 145, 385, 385, 391, 391, 428, 428, 444, 444, 462, 462, 473, 473, 518, 518, 531, 531, 657, 657, 659, 659, 722, 722, 727, 727, 801, 801, 839, 839, 846, 846, 847, 847, 883, 883, 889, 889, 909, 909, 918, 918, 985, 985, 988, 988, 1801, 1801, 1803, 1803, 1826, 1826, 1828, 1828, 1893, 1893, 1894, 1894, 1907, 1907, 1928, 1928]}, "(0, 0, ζ)": {"ζ = 0": [0, 0, 0, 61, 67, 68, 69, 72, 85, 87, 89, 95, 96, 102, 104, 104, 114, 122, 123, 129, 133, 135, 145, 157, 203, 255, 259, 321, 425, 439, 446, 449, 451, 454, 454, 483, 514, 519, 531, 573, 643, 647, 683, 699, 706, 710, 712, 715, 734, 741, 847, 853, 854, 864, 885, 886, 888, 889, 890, 899, 912, 914, 925, 954, 954, 956, 980, 1021, 1802, 1805, 1809, 1821, 1823, 1843, 1848, 1848, 1850, 1851, 1861, 1865, 1922, 1922, 1925, 1930], "ζ = 1/4*": [19, 21, 35, 50, 59, 66, 77, 78, 85, 86, 90, 96, 96, 100, 103, 106, 117, 117, 121, 129, 131, 136, 146, 154, 210, 251, 267, 313, 427, 438, 442, 444, 455, 456, 462, 485, 505, 513, 540, 568, 644, 646, 687, 698, 706, 709, 713, 715, 735, 740, 849, 855, 855, 862, 886, 886, 887, 889, 892, 898, 912, 914, 926, 945, 954, 954, 991, 1017, 1803, 1805, 1808, 1812, 1833, 1844, 1846, 1847, 1850, 1851, 1862, 1864, 1921, 1924, 1925, 1929], "ζ = 1/2": [35, 35, 41, 41, 61, 61, 82, 82, 86, 86, 90, 90, 95, 95, 109, 109, 113, 113, 125, 125, 135, 135, 148, 148, 230, 230, 291, 291, 433, 433, 439, 439, 457, 457, 479, 479, 502, 502, 555, 555, 645, 645, 694, 694, 707, 707, 715, 715, 738, 738, 854, 854, 857, 857, 886, 886, 888, 888, 895, 895, 913, 913, 933, 933, 954, 954, 1007, 1007, 1806, 1806, 1806, 1806, 1842, 1842, 1845, 1845, 1850, 1850, 1862, 1862, 1922, 1922, 1927, 1927]}}, "density_of_states": {"bin_width_cm-1": 100, "percent_of_modes": [14, 14, 1, 3, 10, 5, 5, 7, 12, 10, 0, 0, 0, 0, 0, 0, 0, 0, 14, 5]}, "mean_frequency_cm-1": 744, "mean_frequency_by_element_cm-1": {"Sr": 105, "Ga": 139, "H": 993}, "debye_temperature_of_the_mean_frequency_K": 1428, "widest_gap_cm-1": 778, "branch_groups": [{"branches": 24, "range_cm-1": [0, 157], "kinetic_energy_percent": {"Sr": 49, "Ga": 48}}, {"branches": 4, "range_cm-1": [203, 396], "kinetic_energy_percent": {"H": 97}}, {"branches": 8, "range_cm-1": [425, 485], "kinetic_energy_percent": {"H": 99}}, {"branches": 32, "range_cm-1": [500, 1021], "kinetic_energy_percent": {"H": 99}}, {"branches": 12, "range_cm-1": [1799, 1898], "kinetic_energy_percent": {"H": 99}}, {"branches": 4, "range_cm-1": [1907, 1933], "kinetic_energy_percent": {"H": 99}}], "zero_point_energy_meV_per_atom": 138.4, "vibrational_free_energy_meV_per_atom": {"50 K": 138, "100 K": 136, "200 K": 127, "298 K": 113, "600 K": 46, "1000 K": -88}, "vibrational_entropy_J_per_K_mol_atoms": {"50 K": 2.1, "100 K": 5.7, "200 K": 11.2, "298 K": 15.7, "600 K": 26.7, "1000 K": 37.1}, "isochoric_heat_capacity_J_per_K_mol_atoms": {"50 K": 3.8, "100 K": 6.4, "200 K": 9.9, "298 K": 12.9, "600 K": 18.5, "1000 K": 21.8}, "isochoric_specific_heat_at_298_K_J_per_g_K": 0.555, "mean_on_site_force_constant_N_per_m": {"Sr": 77, "Ga": 277, "H": 77}, "rms_displacement_along_one_axis_at_298_K_Å": {"Sr": 0.118, "Ga": 0.122, "H": 0.199}, "rms_displacement_along_one_axis_at_0_K_Å": {"Sr": 0.047, "Ga": 0.051, "H": 0.156}, "rms_displacement_by_axis_at_298_K_Å": {"Sr": {"a": 0.114, "b": 0.119, "c": 0.121}, "Ga": {"a": 0.132, "b": 0.111, "c": 0.124}, "H": {"a": 0.189, "b": 0.202, "c": 0.205}}}, "ground_state": {"method": "r²SCAN", "program": "dft", "energy_above_hull_meV_per_atom": 24, "magnetic_order": "none"}, "notes_on_the_results": {"notes": ["The zone's boundary is listed only where a wave doubles the cell. The softest mode there has 68% of its kinetic energy on Sr and 29% on Ga, and moves the atoms mostly along b. H moves furthest."]}, "run_times": {"this_property": ["r²SCAN single point (28 atoms, 32 k-points): 12 s on 4 vCPUs (AMD EPYC).", "r²SCAN single point, 109 runs: from 6 s (28 atoms, 32 k-points) to 19 s (56 atoms, 16 k-points) on 16 vCPUs (AMD EPYC), summing to 23 min.", "r²SCAN DFPT permittivity and Born charges with their ground state (28 atoms, 24 k-points, further k-points of its own for the field's response): 31 s on 4 vCPUs (Intel Xeon 6975P-C).", "phonopy, phonon spectrum and thermal properties from given force constants (28 atoms): 7 s on 4 vCPUs (AMD EPYC).", "phonopy, phonon density of states from given force constants (28 atoms): 4 s on 4 vCPUs (AMD EPYC).", "phonopy, phonon dispersion from given force constants (28 atoms): 2 s on 4 vCPUs (AMD EPYC).", "Together these used 6.1 vCPU-hours."]}}